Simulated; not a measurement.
{"formula": "AgTeSeCl", "space_group": "P2_1/c", "property": "relaxed structure and formation energy", "method": {"name": "r²SCAN+rVV10", "program": "dft", "known_error": "On layered crystals in our tests, it missed measured formation enthalpies by 0.08 eV per atom and volumes by 1.9% on average. Its competing phases and elements may have used any of our builds. Put on one zero, their energies agreed within 0.13 meV per atom in nine of ten, but about one magnetic run in fifty ended in another state."}, "notes": ["A learned potential took the relaxation's first steps, and DFT finished it. No distortion of lower symmetry was looked for, except any that an order of spins or orbitals brings, so the crystal may be unstable against one.", "The values with spin–orbit coupling rest on a further run, with no atom moved. All the others leave it out.", "The hull is built from a list of measured and predicted phases of these elements, in the same method. Most of those were relaxed by a learned potential and then loosely by DFT, which in a few left the potential's cell as it was.", "In our tests the cohesive energies of 22 transition metals missed by 0.4 eV per atom on average, and a compound carries its elements' errors in proportion.", "Our list of phases has no other structure of this formula, so none was compared.", "r²SCAN+rVV10 puts Cu's and Ag's filled d levels too high, so such a compound's gap is typically 0.6 to 1.1 eV too narrow, and can close."], "structure": {"cell": {"a": 8.58, "b": 4.636, "c": 12.366, "beta": 118.49}, "sites": [["Ag", "4e", 0.1894, 0.1011, 0.2506], ["Te", "4e", 0.287, -0.0147, 0.6352], ["Se", "4e", 0.45, 0.7138, 0.356], ["Cl", "4e", 0.0987, 0.1715, 0.9002]], "relaxed_in": "r²SCAN+rVV10", "before_relaxation": {"source": "a guess, made by putting other elements into another crystal's structure, and relaxing or resizing it with learned potentials", "space_group": "P2_1/c", "cell": {"a": 8.475, "b": 5.092, "c": 12.476, "beta": 118.71}, "sites": [["Ag", "4e", 0.1832, 0.1079, 0.2446], ["Te", "4e", 0.2895, 0.0112, 0.6388], ["Se", "4e", 0.4389, 0.7306, 0.3475], ["Cl", "4e", 0.0831, 0.2048, 0.8944]]}}, "values": {"formation_energy_eV_per_atom": -0.359, "energy_above_hull_meV_per_atom": 0, "cohesive_energy_eV_per_atom": 2.78, "band_gap_eV": 1.4, "gap_is_direct": true, "least_direct_gap_eV": 1.4, "density_g_per_cm3": 5.38, "volume_Å3_per_atom": 27.02, "magnetic_order": "none", "formation_energy_with_spin_orbit_eV_per_atom": -0.357, "band_gap_with_spin_orbit_eV": 1.36, "least_direct_gap_with_spin_orbit_eV": 1.36, "dimensions_of_bonding": 2, "is_polar": false, "nearest_neighbours_Å": {"Ag–Cl": 2.55, "Te–Se": 2.57}, "neighbours": {"Ag": "2 Cl at 2.55 and 2.61 Å, 2 Se at 2.67 and 3.46 Å and 2 Te at 2.75 and 3.36 Å [1 more Se at 3.93 Å]", "Te": "2 Se at 2.57 and 2.61 Å, 2 Ag at 2.75 and 3.36 Å and 1 Cl at 3.02 Å", "Se": "2 Te at 2.57 and 2.61 Å and 2 Ag at 2.67 and 3.46 Å", "Cl": "2 Ag at 2.55 and 2.61 Å (101° apart) and 1 Te at 3.02 Å"}, "shortest_distances_of_other_pairs_Å": {"Ag–Ag": 3.99}, "lowest_mixture_of_other_formulas": [{"formula": "AgCl", "space_group": "Fm-3m", "share_of_atoms": 0.5, "formation_energy_eV_per_atom": -0.673, "structure_is_from": "the Materials Project"}, {"formula": "Te2Se", "space_group": "C2", "share_of_atoms": 0.25, "formation_energy_eV_per_atom": -0.019, "structure_is_from": "our own calculations"}, {"formula": "TeSe2", "space_group": "C2", "share_of_atoms": 0.25, "formation_energy_eV_per_atom": -0.014, "structure_is_from": "the Materials Project"}], "energy_above_that_mixture_meV_per_atom": -15}, "notes_on_the_results": {"notes": ["Through its 2 Se and 2 Cl, Ag shares corners with 4 Ag (Ag–Cl/Se–Ag 97 to 101°) and 6 Te. Through its 2 Se and 1 Cl, Te shares corners with 6 Ag and 2 Te (Te–Se–Te 105°).", "The strongest bonds, judged by their lengths, form layers, and the shortest contact between those is Te–Cl at 3.02 Å.", "The formation energy is relative to fcc Ag, trigonal Te, trigonal Se and Cl₂ molecules.", "No moments survive from a start with parallel spins.", "The band gap is direct, at the zone-boundary point k = (0.5, 0, 0). Here k is in the reciprocal axes of the conventional cell."]}, "run_times": {"relaxation_and_ground_state": ["The learned potential PET-MAD, first guess at the structure, which DFT may not use (16 atoms): 17 s on 4 vCPUs (Intel Xeon).", "r²SCAN+rVV10 single point (16 atoms, 24 k-points, spin-polarised): 8 s on 16 vCPUs (Intel Xeon).", "r²SCAN+rVV10 single point (16 atoms, 18 k-points): 11 s on 4 vCPUs (Intel Xeon).", "r²SCAN+rVV10 relaxation, 3 runs (16 atoms): from 10 s (24 k-points, 5 steps) to 35 s (24 k-points, 16 steps) on 16 vCPUs (Intel Xeon), summing to 66 s.", "r²SCAN+rVV10 single point with band energies, 3 runs (16 atoms, 24 k-points): from 6 s (bands at 15 k-points) to 16 s (bands at 74 k-points) on 16 vCPUs (Intel Xeon), summing to 30 s.", "r²SCAN+rVV10+SOC single point with band energies (16 atoms, 18 k-points, bands at 14 k-points): 18 s on 16 vCPUs (AMD EPYC).", "Together these used 34 vCPU-minutes."]}}